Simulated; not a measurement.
{"formula": "PbS", "space_group": "Cmcm", "property": "Seebeck coefficient against doping and temperature", "of": {"carriers": "holes"}, "method": {"name": "Boltzmann equation at a constant relaxation time, on r²SCAN's bands with spin–orbit coupling and without rVV10", "program": "The DFT code and BoltzTraP2 26.3.1"}, "notes": ["BoltzTraP2 interpolated the bands from 579 k-points that symmetry leaves distinct, and misses further points near the edges by about 1 meV.", "Each mass is that of one parabolic band with as many holes and the same conductivity or Seebeck coefficient. Those are of the holes alone, and count the undoped crystal's own among them.", "The values without an axis are for grains of all orientations side by side.", "While one sign of carrier conducts, the coefficient depends on how the relaxation time changes with energy, and not on its length. The second set of values has scattering in proportion to the density of states, which in doped crystals missed measurements by more, nearly always falling short, and sometimes had the wrong sign.", "Doping only moves the Fermi level in the static crystal's bands, which is crude at 10²¹ per cm³. Phonon drag and polarons are left out, and whether the crystal can be so doped or so heated isn't calculated.", "The remaining notes are on the crystal's structure and ground state.", "Without spin–orbit coupling, the gap in r²SCAN+rVV10 of a compound of Pb, Bi or Po can be far wider than the real one, as it is in PbTe and Bi₂Te₃.", "With spin–orbit coupling a gap in r²SCAN+rVV10 is usually too narrow, so it needn't be nearer the real one than the gap without."], "caution": "Some of these results are doubtful; see the notes after them.", "structure": {"cell": {"a": 4.131, "b": 11.734, "c": 4.258}, "sites": [["Pb", "4c", 0, 0.1275, 0.25], ["S", "4c", 0, 0.3562, 0.25]], "relaxed_in": "r²SCAN+rVV10", "starting_structure": "a calculated one from the Materials Project"}, "values": {"net_doping_per_cm3": [1e+18, 1e+19, 1e+20, 1e+21], "seebeck_coefficient_microvolt_per_K": {"300 K": [454, 266, 126, 35], "600 K": [582, 386, 206, 80], "900 K": [621, 461, 272, 127]}, "seebeck_coefficient_with_scattering_by_density_of_states_microvolt_per_K": {"300 K": [357, 173, 52, -14], "600 K": [478, 284, 117, -1], "900 K": [530, 357, 172, 26]}, "seebeck_coefficient_by_axis_microvolt_per_K": {"a": {"300 K": [464, 277, 132, 30], "600 K": [588, 392, 208, 72], "900 K": [646, 460, 269, 120]}, "b": {"300 K": [430, 244, 115, 41], "600 K": [571, 376, 204, 94], "900 K": [205, 457, 277, 138]}, "c": {"300 K": [445, 257, 119, 40], "600 K": [577, 381, 204, 89], "900 K": [639, 463, 275, 135]}}, "conductivity_over_relaxation_time_1e18_per_ohm_m_s": {"300 K": [0.11, 1.1, 10, 64], "600 K": [0.095, 0.94, 8.8, 59], "900 K": [0.079, 0.75, 7.2, 52]}, "conductivity_over_relaxation_time_by_axis_1e18_per_ohm_m_s": {"a": {"300 K": [0.16, 1.6, 16, 100], "600 K": [0.15, 1.5, 14, 92], "900 K": [0.12, 1.2, 11, 80]}, "b": {"300 K": [0.015, 0.15, 1.1, 7.3], "600 K": [0.011, 0.11, 0.98, 6.9], "900 K": [0.012, 0.087, 0.82, 6.2]}, "c": {"300 K": [0.16, 1.5, 13, 83], "600 K": [0.12, 1.2, 11, 77], "900 K": [0.1, 0.98, 9.3, 69]}}, "undoped_seebeck_coefficient_microvolt_per_K": {"600 K": -2, "900 K": -42}, "undoped_seebeck_coefficient_with_scattering_by_density_of_states_microvolt_per_K": {"600 K": 198, "900 K": 105}, "undoped_seebeck_coefficient_by_axis_microvolt_per_K": {"a": {"600 K": 602, "900 K": 447}, "b": {"600 K": -1039, "900 K": -769}, "c": {"600 K": 346, "900 K": 236}}, "undoped_conductivity_over_relaxation_time_1e18_per_ohm_m_s": {"600 K": 0.00033, "900 K": 0.023}, "undoped_conductivity_over_relaxation_time_by_axis_1e18_per_ohm_m_s": {"a": {"600 K": 0.00035, "900 K": 0.023}, "b": {"600 K": 0.00032, "900 K": 0.024}, "c": {"600 K": 0.00034, "900 K": 0.022}}, "undoped_carriers_of_each_sign_per_cm3": {"600 K": 1800000000000000.0, "900 K": 1.5e+17}, "fermi_level_below_the_valence_band_top_eV": {"300 K": [-0.06, 0.0, 0.1, 0.3], "600 K": [-0.2, -0.08, 0.06, 0.27], "900 K": [-0.38, -0.2, -0.01, 0.23]}, "conductivity_mass_in_electron_masses": {"300 K": [0.25, 0.26, 0.28, 0.44], "600 K": [0.3, 0.3, 0.32, 0.48], "900 K": [0.37, 0.37, 0.39, 0.55]}, "seebeck_mass_in_electron_masses": {"300 K": [0.73, 0.78, 1.0, 1.2], "600 K": [1.0, 1.0, 1.1, 1.4], "900 K": [1.2, 1.2, 1.3, 1.6]}, "highest_power_factor_over_relaxation_time_1e10_W_per_m_K2_s": {"300 K": 17, "600 K": 43, "900 K": 84}, "doping_at_that_power_factor_per_cm3": {"300 K": 1e+20, "600 K": 3e+20, "900 K": 1e+21}, "seebeck_coefficient_at_that_power_factor_microvolt_per_K": {"300 K": 107, "600 K": 140, "900 K": 127}, "gap_of_these_bands_eV": 1.07}, "ground_state": {"method": "r²SCAN+rVV10", "program": "dft", "energy_above_hull_meV_per_atom": 19, "magnetic_order": "none"}, "notes_on_the_results": {"notes": ["The undoped crystal's own electrons and holes change the coefficient by 10 μV/K or more up to 10¹⁸ per cm³ at 900 K, and the second set's often at heavier doping and lower temperature too. Those values hang on the gap, and on giving electrons and holes the same relaxation time. r²SCAN usually makes a gap too narrow. HSE06 gives these bands a gap of 1.29 eV.", "The bands have a gap of 1.07 eV, against a gap of 1.36 eV without spin–orbit coupling.", "Within 0.3 eV of their top, the valence bands have maxima at a point near k = (0, 1, 0.37) (2 valleys), at a point near k = (0.4, 0, 0) (2 valleys, 0.13 eV lower) and at a point near k = (0.42, 1, 0) (2 valleys, 0.29 eV lower). Here k is in the reciprocal axes of the conventional cell. Valleys with a barrier of under 15 meV between them count as one.", "The undoped values hang on the gap, and the coefficient above all on the assumption that electrons and holes have the same relaxation time. At 600 and 900 K the two sets disagree even in its sign, so the bands alone don't settle it. At 600 K they hold only for a perfect crystal, since a real one's defects can outnumber so few carriers. At 600 K the coefficient can be tens of μV/K off, since the sums count no state over 18 kT from the Fermi level. At 300 K the gap is too wide for the sums to give them.", "The highest power factor is sought among the dopings of 10¹⁷ to 10²¹ per cm³ that give the coefficient the carriers' own sign, and leave the Fermi level within 0.5 eV of the gap. At 900 K it is still rising at one of those limits.", "The remaining notes are on the crystal's structure and ground state.", "The crystal lies 19 meV per atom above another structure of this formula, a measured one (COD 9013402) in space group Fm-3m."], "on_the_method": {"known_error": "In our only tests with gaps over 1 eV in r²SCAN, on three oxides and TiCoSb, whose gaps reach 2.2 eV, it fell short of all 14 measured coefficients, typically by a third."}}, "run_times": {"this_property": ["r²SCAN single point, 2 runs (4 atoms): 4 s (420 k-points) and 5 s (120 k-points) on 4 vCPUs (AMD EPYC).", "r²SCAN single point with band energies, 4 runs (4 atoms, 120 k-points): from 4 s (bands at 21 k-points) to 7 s (bands at 116 k-points) on 4 vCPUs (AMD EPYC), summing to 21 s.", "r²SCAN+SOC single point with band energies, 3 runs (4 atoms, 120 k-points): from 7 s (bands at 80 k-points) to 12 s (bands at 286 k-points) on 16 vCPUs (AMD EPYC), summing to 29 s.", "BoltzTraP2, band interpolation and Boltzmann transport (4 atoms, 5 bands, 579 irreducible k-points): 9 s on 4 vCPUs (AMD EPYC).", "BoltzTraP2, band interpolation and search for valleys (4 atoms, 5 bands, 579 irreducible k-points): 5 s on 4 vCPUs (AMD EPYC).", "Together these used 11 vCPU-minutes."]}}